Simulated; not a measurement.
{"formula": "AcRhRuO6", "space_group": "P312", "property": "magnetocrystalline anisotropy and orbital moments", "method": {"name": "r²SCAN with spin–orbit coupling, by second variation with a local stand-in for r²SCAN's exchange–correlation kernel in the spins' response", "program": "dft", "known_error": "On 20 ferromagnetic metals in our tests, given their measured structures and orders, it had the measured easy direction for 15 and the anisotropy constant within a factor of two for 10, but another order can reverse its sign."}, "notes": ["These values belong to the calculated collinear order, which may well not be the real one, and another order would have others.", "The finest k-mesh has 2,744 points, with 79 empty bands and a smearing of 0.1 eV.", "The remaining notes are on the crystal's structure and ground state.", "Without a U, r²SCAN can turn an insulating oxide or halide with moments into a metal.", "The magnetic orders were compared without spin–orbit coupling, which is strong on Rh and Ru, and can change which is lowest.", "r²SCAN can give a metal moments that are too large, or that the real one lacks, and can choose the wrong order."], "caution": "The crystal's structure or ground state is in some doubt; see the notes after the results.", "structure": {"cell": {"a": 5.236, "c": 5.288}, "sites": [["Rh", "1a", 0, 0, 0], ["Ac", "1d", "1/3", "2/3", 0.5], ["Ru", "1e", "2/3", "1/3", 0], ["O", "6l", 0.3394, 0.0469, 0.7959]], "relaxed_in": "r²SCAN", "starting_structure": "a calculated one from the Alexandria database"}, "values": {"anisotropy_constant_MJ_per_m3": null}, "ground_state": {"method": "r²SCAN", "program": "dft", "energy_above_hull_meV_per_atom": 23, "magnetic_order": "ferrimagnetic", "kind_of_order_is_decided_in_this_method": false}, "notes_on_the_results": {"notes": ["None of the figures below is given as a value, since it is an oxide or a halide that comes out as a metal, which is often false and then spoils the anisotropy.", "Spin–orbit coupling is added to the collinear state by second variation. In r²SCAN the spin moments within atomic spheres are Rh −0.31; Ru 1.38; O 0.12 and −0.01 μB. The net spin moment gives μ₀M = 0.19 T. The magnetic atoms are taken to be those of Ru.", "The easiest direction comes out as [−0.95 0 1]. Spins along [120] cost 0.57 meV per magnetic atom more, and along [1 0 0.93], the hardest, 0.96. The barrier between the first two is K = 0.72 MJ/m³, to within about 0.07 from the k-points and their smearing. The order has less symmetry than the crystal, and these directions are for one of its domains.", "Orbital moments within atomic spheres, in second variation, with the spins along [−0.95 0 1] and then along [120], and positive where parallel to the atom's spin: Rh 0.001 and 0.090; Ru −0.019 and −0.028; O 0.004 and −0.001 μB.", "The remaining notes are on the crystal's structure and ground state.", "The magnetic order is undecided, since the lowest states are too close to rank with confidence.", "A distortion to a lower symmetry strains the crystal by up to 1.2% and shifts atoms by up to 0.04 Å, which is averaged out in the structure that is given."]}, "run_times": {"this_property": ["r²SCAN single point with force-theorem magnetic anisotropy, 2 runs (9 atoms, 7×7×7 k-mesh, spin-polarised): 1.7 min and 6.5 min (14×14×14 k-mesh for the non-self-consistent bands) on 16 vCPUs (Intel Xeon).", "pymatgen, Ewald sums of magnetic dipoles: 1 s on 4 vCPUs (AMD EPYC).", "Together these used 2.2 vCPU-hours."]}}